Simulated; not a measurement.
{"formula": "Au3TaTe4", "space_group": "P-43m", "property": "phonon spectrum", "method": {"name": "harmonic phonons by finite displacements in r²SCAN+rVV10", "program": "The DFT code for the forces and phonopy 4.13 for the interpolation, with our own scripts for the force constants and sums", "known_error": "In our tests of r²SCAN on insulators without moments, the highest optical frequency at Γ, without any longitudinal shift, was typically 1.3% from the measured one (91 crystals) and the entropy at 298 K 1.2% (62), with nine in ten within about 6 and 4%, but one soft polar mode was 30% too low."}, "notes": ["The force constants are from frozen waves at 5 distinct wavevectors, on a superlattice that is at least 17 Å across.", "The LO–TO splitting is from Born charges and ε∞ found by perturbation theory with r²SCAN.", "The optical frequencies at Γ are without the shift of the longitudinal modes.", "The sums over the modes are given whether or not the crystal survives to each temperature, and leave out anharmonicity and thermal expansion.", "An instability between the calculated wavevectors could be missed, as could a weak one to a uniform strain.", "The Debye temperature is that of a Debye spectrum with the same mean frequency, and can lie far from the usual one, which rests on the sound waves.", "The dispersion's lines are in the reciprocal axes of the conventional cell, and run from Γ up to the wave that doubles the primitive cell. A point with * is interpolated, which is least sure for the lowest branches, and can make a real mode imaginary. At ζ = 0 the longitudinal modes have their shift for that direction.", "The values leave out spin–orbit coupling.", "The remaining notes are on the crystal's structure and ground state.", "The gap in r²SCAN+rVV10 is typically 20 to 30% too narrow, by our tests."], "values": {"has_imaginary_modes": false, "highest_frequency_cm-1": 193, "optical_frequencies_at_gamma_cm-1": [33, 33, 33, 57, 57, 57, 93, 93, 93, 145, 145, 145, 147, 147, 147, 148, 148, 160, 190, 190, 190], "highest_longitudinal_frequency_at_gamma_cm-1": 192, "frequencies_at_zone_boundary_cm-1": {"M": [18, 36, 37, 37, 45, 45, 48, 58, 67, 94, 94, 96, 138, 141, 145, 145, 146, 149, 149, 152, 168, 190, 190, 191], "R": [19, 19, 19, 46, 46, 46, 46, 46, 75, 96, 96, 96, 141, 141, 141, 144, 144, 152, 152, 152, 171, 193, 193, 193], "X": [20, 20, 36, 36, 39, 44, 56, 56, 62, 93, 93, 95, 142, 142, 143, 144, 144, 149, 149, 150, 166, 189, 190, 190]}, "dispersion_cm-1": {"(ζ, 0, 0)": {"ζ = 0": [0, 0, 0, 33, 33, 33, 57, 57, 59, 93, 93, 94, 145, 145, 145, 147, 147, 147, 148, 148, 160, 190, 190, 192], "ζ = 1/8*": [9, 9, 17, 33, 33, 34, 56, 56, 59, 93, 93, 94, 144, 144, 144, 146, 147, 147, 148, 149, 161, 190, 190, 191], "ζ = 1/4*": [16, 16, 31, 34, 34, 36, 56, 56, 60, 93, 93, 94, 143, 143, 143, 145, 147, 148, 148, 150, 162, 190, 190, 191], "ζ = 3/8*": [19, 19, 36, 36, 38, 40, 56, 56, 61, 93, 93, 95, 142, 143, 143, 144, 146, 148, 148, 150, 165, 189, 190, 190], "ζ = 1/2": [20, 20, 36, 36, 39, 44, 56, 56, 62, 93, 93, 95, 142, 142, 143, 144, 144, 149, 149, 150, 166, 189, 190, 190]}, "(ζ, ζ, 0)": {"ζ = 0": [0, 0, 0, 33, 33, 33, 57, 57, 59, 93, 93, 94, 145, 145, 145, 147, 147, 147, 148, 148, 160, 190, 190, 192], "ζ = 1/8*": [13, 13, 22, 33, 34, 35, 56, 56, 60, 93, 93, 94, 143, 144, 144, 146, 147, 147, 148, 149, 161, 190, 190, 191], "ζ = 1/4*": [23, 24, 33, 34, 36, 41, 55, 57, 63, 93, 94, 95, 141, 142, 145, 145, 146, 148, 148, 151, 164, 189, 190, 191], "ζ = 3/8*": [22, 32, 35, 37, 41, 45, 51, 57, 66, 93, 94, 96, 139, 141, 145, 145, 147, 147, 149, 151, 167, 190, 190, 191], "ζ = 1/2": [18, 36, 37, 37, 45, 45, 48, 58, 67, 94, 94, 96, 138, 141, 145, 145, 146, 149, 149, 152, 168, 190, 190, 191]}, "(ζ, ζ, ζ)": {"ζ = 0": [0, 0, 0, 33, 33, 33, 57, 57, 59, 93, 93, 94, 145, 145, 145, 147, 147, 147, 148, 148, 160, 190, 190, 192], "ζ = 1/8*": [15, 15, 27, 32, 35, 35, 56, 56, 60, 93, 93, 95, 143, 143, 144, 146, 147, 147, 149, 149, 162, 190, 190, 192], "ζ = 1/4": [24, 24, 29, 40, 40, 42, 54, 54, 66, 94, 94, 96, 141, 141, 144, 146, 146, 146, 151, 151, 166, 190, 190, 192], "ζ = 3/8*": [23, 23, 23, 43, 43, 46, 50, 50, 72, 96, 96, 96, 141, 141, 142, 145, 145, 150, 152, 152, 170, 192, 192, 193], "ζ = 1/2": [19, 19, 19, 46, 46, 46, 46, 46, 75, 96, 96, 96, 141, 141, 141, 144, 144, 152, 152, 152, 171, 193, 193, 193]}}, "density_of_states": {"bin_width_cm-1": 10, "percent_of_modes": [0, 1, 8, 10, 7, 8, 4, 1, 0, 12, 0, 0, 0, 2, 26, 5, 4, 0, 4, 9]}, "mean_frequency_cm-1": 107, "mean_frequency_by_element_cm-1": {"Au": 72, "Ta": 131, "Te": 126}, "debye_temperature_of_the_mean_frequency_K": 204, "widest_gap_cm-1": 42, "branch_groups": [{"branches": 9, "range_cm-1": [0, 75], "kinetic_energy_percent": {"Au": 64, "Te": 30}}, {"branches": 3, "range_cm-1": [93, 96], "kinetic_energy_percent": {"Au": 47, "Ta": 35, "Te": 18}}, {"branches": 8, "range_cm-1": [138, 152], "kinetic_energy_percent": {"Te": 80, "Au": 20}}, {"branches": 1, "range_cm-1": [160, 171], "kinetic_energy_percent": {"Te": 88, "Au": 11}}, {"branches": 3, "range_cm-1": [189, 193], "kinetic_energy_percent": {"Te": 48, "Ta": 47}}], "zero_point_energy_meV_per_atom": 19.8, "vibrational_free_energy_meV_per_atom": {"50 K": 18, "100 K": 9, "200 K": -22, "298 K": -66, "600 K": -242, "1000 K": -536}, "vibrational_entropy_J_per_K_mol_atoms": {"50 K": 10.5, "100 K": 22.0, "200 K": 37.3, "298 K": 46.9, "600 K": 64.0, "1000 K": 76.7}, "isochoric_heat_capacity_J_per_K_mol_atoms": {"50 K": 12.9, "100 K": 20.0, "200 K": 23.5, "298 K": 24.3, "600 K": 24.8, "1000 K": 24.9}, "isochoric_specific_heat_at_298_K_J_per_g_K": 0.151, "mean_on_site_force_constant_N_per_m": {"Au": 84, "Ta": 222, "Te": 140}, "rms_displacement_along_one_axis_at_298_K_Å": {"Au": 0.145, "Ta": 0.097, "Te": 0.122}, "rms_displacement_along_one_axis_at_0_K_Å": {"Au": 0.042, "Ta": 0.032, "Te": 0.04}}, "structure": {"cell": {"a": 6.212}, "sites": [["Au", "3c", 0, 0.5, 0.5], ["Ta", "1b", 0.5, 0.5, 0.5], ["Te", "4e", 0.2468, 0.2468, 0.2468]], "relaxed_in": "r²SCAN+rVV10", "starting_structure": "a calculated one from the Alexandria database"}, "ground_state": {"method": "r²SCAN+rVV10", "program": "dft", "energy_above_hull_meV_per_atom": 8, "magnetic_order": "none"}, "notes_on_the_results": {"notes": ["The zone's boundary is listed only where a wave doubles the cell. The softest mode there has 66% of its kinetic energy on Au and 34% on Te. Au moves furthest."]}, "run_times": {"this_property": ["r²SCAN+rVV10 single point (8 atoms, 128 k-points): 18 s on 4 vCPUs (AMD EPYC).", "r²SCAN+rVV10 single point, 21 runs: from 12 s (8 atoms, 128 k-points) to 48 s (32 atoms, 32 k-points) on 16 vCPUs (AMD EPYC), summing to 9.8 min.", "r²SCAN DFPT permittivity and Born charges with their ground state (8 atoms, 54 k-points, further k-points of its own for the field's response): 54 s on 4 vCPUs (AMD EPYC).", "phonopy, phonon spectrum and thermal properties from given force constants (8 atoms): 2 s on 4 vCPUs (AMD EPYC).", "phonopy, phonon density of states from given force constants (8 atoms): 2 s on 4 vCPUs (AMD EPYC).", "phonopy, phonon dispersion from given force constants (8 atoms): 2 s on 4 vCPUs (AMD EPYC).", "Together these used 2.7 vCPU-hours."]}}